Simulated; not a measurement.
{"formula": "SrTe3O8", "space_group": "P4_2/m", "property": "point defect", "of": {"defect": "O vacancy", "site": ["O", "8k", 0.1852, 0.5901, 0.1947]}, "method": {"name": "DD-RSH-CAM supercell at one k-point, with the atoms held where r²SCAN left them after a search in PBEsol, and corrected for its size", "program": "VASP 6.6.1, with our DFT code for the band gap and the permittivities, and pydefect 0.10.1 for the correction", "known_error": "Seven anion vacancies' levels were 0.2 eV from measured ones on average."}, "notes": ["In our tests on nine oxides of Zn, Cd or main-group metals, DD-RSH-CAM's gap was always wider than the measured one, by 0.7 eV on average. So this gap may be too wide, and levels may lie nearer one edge or both than is given.", "The remaining notes are on the crystal's structure and ground state.", "The gap in r²SCAN is typically 20 to 30% too narrow, by our tests."], "caution": "Some of these results are doubtful; see the notes after them.", "values": {"host_band_gap_eV": 4.54, "stable_charges": null, "transition_levels": [{"charges": "+2/0", "above_valence_band_eV": 1.99, "below_conduction_band_eV": 2.55}, {"charges": "0/-2", "above_valence_band_eV": null, "below_conduction_band_eV": null}]}, "structure": {"cell": {"a": 6.87, "c": 6.776}, "sites": [["Sr", "2e", 0, 0, 0.25], ["Te", "2c", 0, 0.5, 0], ["Te", "4j", 0.436, 0.2169, 0], ["O", "4j", 0.119, 0.2453, 0], ["O", "4j", 0.3231, 0.9541, 0], ["O", "8k", 0.1852, 0.5901, 0.1947]], "relaxed_in": "r²SCAN", "starting_structure": "a measured one from the Crystallography Open Database"}, "ground_state": {"method": "r²SCAN", "program": "our DFT code", "energy_above_hull_meV_per_atom": 0, "magnetic_order": "none"}, "notes_on_the_results": {"notes": ["Charges from +2 to −2 were calculated, in a supercell of 48 atoms whose images lie 9.6 Å apart. There, at one mean-value k-point, away from Γ, VASP relaxed 17 defect structures with PBEsol, and then, with r²SCAN, the best at each charge that the defect held. A relaxation stops, often at its first step in the second functional, once it is predicted to gain under 4 meV more in the first or 8 meV in the second, and that gain is counted. One that runs out of steps may have up to 50 meV left. The size correction (after Kumagai and Oba) uses a static permittivity of 19 to 30 by axis. Of three sites it is on the one that is lowest at a charge of 0, by 0.58 and 1.12 eV in PBEsol. Its other charges were started only there, and on another site its levels may differ.", "VASP then ran DD-RSH-CAM on five of the defect's structures and on the perfect cell, with the atoms held. Those are the states that were stable in r²SCAN or might become so, and the hybrid hasn't tested any other charge. The valence-band top is the perfect cell's highest level, moved by r²SCAN's step from its k-point to the true top, and the gap of 4.5 eV is DD-RSH-CAM's by our DFT code. These values leave out spin–orbit coupling, which narrows the ground state's gap by 0.03 eV. DD-RSH-CAM's share of exact exchange falls from 100% at short range to 21% at long range, which is the inverse of the crystal's electronic permittivity, and is half way between at 0.3 Å.", "The study in r²SCAN has these doubts. At a charge of −2, but for the move of the conduction-band bottom to HSE06's, electrons are bound hardly more deeply than in the perfect crystal, if at all, and may lie on the host. So that charge isn't counted. A separate search, for the crystal's doping limits, found this defect lower, with a formation energy at the valence-band top of 11.85 eV at a charge of −4, though perhaps on another site. So a stable charge or a level may be missing or wrong here. Whether a charge more negative than 0 is stable isn't known, since that turns on an energy that this method can't give. The hybrid ran only on its structures, so a level beside a charge of −2 isn't settled here either.", "As the Fermi level rises through the gap, the defect's charge seems to go from +2 to 0, then −2. (+2/0) lies 1.99 eV above the valence-band top and 2.55 eV below the conduction-band bottom. It takes more than one electron at once (negative U), and there the charge +1 lies 0.25 eV higher. (0/−2) isn't settled, and came out 3.28 eV above the valence-band top and 1.26 eV below the conduction-band bottom. It takes more than one electron at once (negative U), and there the charge −1 lies 0.82 eV higher.", "Counting from the valence-band top, the study from r²SCAN's energies, in HSE06's gap of 3.7 eV, has (+2/0) at 1.44 eV; (0/−2) at 2.72 eV. That puts (+2/0) 2.28 eV and (0/−2) 1.00 eV below HSE06's conduction-band bottom. Not all of that study's levels are settled.", "At a charge of 0, its 2 nearest Te (at first 1.93 to 2.09 Å away) move by up to 0.1 Å outwards and 0.2 Å inwards. At a charge of −2, its 2 nearest Te (at first 1.93 to 2.09 Å away) move by up to 0.4 Å outwards and 0.2 Å inwards, and one O and one Te have formed a bond of 2.03 Å. At a charge of +2, its 2 nearest Te (at first 1.93 to 2.09 Å away) move about 0.25 Å outwards.", "At a charge of −2, DD-RSH-CAM leaves a force of 1.3 eV/Å, net of any in the perfect cell, on an atom, so that state might gain up to some tenths of an eV by relaxing."]}, "run_times": {"this_property": ["Our DFT code, r²SCAN DFPT permittivity and Born charges with their ground state (24 atoms, 36 k-points, further k-points of its own for the field's response): 2.5 min on 4 vCPUs (Intel Xeon 6975P-C).", "Our DFT code, RPA@r²SCAN dielectric matrix at one q-point with its ground state (24 atoms, 2 k-points, 1,334 empty bands, 150 eV screening cutoff): 47 s on 16 vCPUs (AMD EPYC).", "Our DFT code, DD-RSH-CAM single point (24 atoms, 36 k-points): 80 s on 16 vCPUs (AMD EPYC).", "Our DFT code, DD-RSH-CAM's screened stand-in single point with band energies (24 atoms, 36 k-points, bands at 1 k-point): 1.8 min on 16 vCPUs (AMD EPYC).", "Our DFT code, r²SCAN single point (24 atoms, 36 k-points): 11 s on 4 vCPUs (Intel Xeon).", "Our DFT code, HSE06 single point with band energies (24 atoms, 36 k-points, bands at 1 k-point): 76 s on 16 vCPUs (AMD EPYC).", "Our DFT code, r²SCAN single point with band energies (24 atoms, 54 k-points, bands at 4 k-points): 13 s on 4 vCPUs (AMD EPYC).", "Our DFT code, r²SCAN DFPT Γ-point phonons, permittivity and Born charges with their ground state (24 atoms, 36 k-points, further k-points of its own for the field's response): 92 s on 16 vCPUs (AMD EPYC).", "pydefect, finite-size charge corrections, 20 runs: 1 to 3 s each on 4 vCPUs (AMD EPYC), summing to 44 s.", "Its runs, timed or not, include those on the perfect crystal, and the semilocal search for the defect's structures."]}}